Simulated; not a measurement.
{"formula": "MgZnTe2", "space_group": "I-42d", "property": "point defect", "of": {"defect": "Al on Mg's site"}, "method": {"name": "HSE06 supercell at one k-point, with the atoms held where r²SCAN+rVV10 left them after a search in PBEsol, and corrected for its size", "program": "VASP 6.6.1, with our DFT code for the band gap and the permittivities, and pydefect 0.10.1 for the correction", "known_error": "Twenty donors' levels were 0.13 eV from measured ones on average, but the eight deeper than 0.1 eV were 0.3 off and the worst 1.2."}, "notes": ["Charges from +1 to −1 were calculated, in a supercell of 48 atoms whose images lie 11.7 Å apart. There, at one mean-value k-point, away from Γ, VASP relaxed eleven defect structures with PBEsol, and then, with r²SCAN+rVV10, the best at each charge that the defect held. A relaxation stops, often at its first step in the second functional, once it is predicted to gain under 4 meV more in the first or 8 meV in the second, and that gain is counted. One that runs out of steps may have up to 50 meV left. The size correction (after Kumagai and Oba) uses a static permittivity of 8.6 to 8.7 by axis.", "Only the nearest neighbours are listed, so longer bonds may be left out.", "The remaining notes are on the crystal's structure and ground state.", "The gap in r²SCAN+rVV10 is typically 20 to 30% too narrow, by our tests.", "With spin–orbit coupling a gap in r²SCAN+rVV10 is usually too narrow, so it needn't be nearer the real one than the gap without."], "caution": "Some of these results are doubtful; see the notes after them.", "values": {"host_band_gap_eV": 2.79, "stable_charges": null, "transition_levels": [{"charges": "+1/-1", "above_valence_band_eV": null, "below_conduction_band_eV": null}]}, "structure": {"cell": {"a": 6.289, "c": 12.42}, "sites": [["Mg", "4a", 0, 0, 0], ["Zn", "4b", 0, 0, 0.5], ["Te", "8d", 0.2686, 0.25, 0.125]], "relaxed_in": "r²SCAN+rVV10", "starting_structure": "a calculated one from the Alexandria database"}, "ground_state": {"method": "r²SCAN+rVV10", "program": "our DFT code", "energy_above_hull_meV_per_atom": 16, "magnetic_order": "none"}, "notes_on_the_results": {"notes": ["VASP then ran HSE06 on four of the defect's structures and on the perfect cell, with the atoms held. Those are the states that were stable in r²SCAN or might become so, and the hybrid hasn't tested any other charge. The valence-band top is the perfect cell's highest level, moved by r²SCAN's step from its k-point to the true top, and the gap of 2.8 eV is HSE06's by our DFT code. These values leave out spin–orbit coupling, which narrows the ground state's gap by 0.26 eV.", "As the Fermi level rises through the gap, the defect's charge seems to go from +1 to −1. (+1/−1) isn't settled: at a charge of 0, the study in r²SCAN, with self-interaction taken out, traps its electron, and the hybrid binds it less than that study does, and by under 0.6 eV if at all, on a structure from that study. Whatever that state's energy, the charges +1 and −1 cross 2.46 eV above the valence-band top and 0.33 eV below the conduction-band bottom, so the donor level is at least that deep. The charge of −1 may not be stable at all, since the state at a charge of 0 may lie lower.", "Counting from the valence-band top, the study from r²SCAN+rVV10's energies, in the same gap, has (+1/0) at 2.37 eV; (0/−1) at 2.48 eV. That study's energy at a charge of 0 isn't plain r²SCAN's, whose self-interaction tends to spread a carrier. The trapped electron's energy is taken from its orbital, as calculated in the same structure without that carrier. Not all of that study's levels are settled.", "At a charge of +1, it has 4 Te at 2.66 Å, where Mg had 4 Te at 2.78 Å. At a charge of −1, it has 3 Te at 2.78 to 2.89 Å, 1 Mg at 2.92 Å and 2 Zn at 3.14 Å, where Mg had 4 Te at 2.78 Å (of which 1 Te is now 4.39 Å away), and lies 1.9 Å off the site.", "With self-interaction taken out, the study in r²SCAN traps an electron 0.42 eV from the conduction-band bottom, at a charge of 0. Methods can differ by half an eV or more on such a carrier, even on one structure.", "These further numbers aren't settled. A state at a charge of 0 isn't counted, since a carrier is bound less than in r²SCAN with its self-interaction taken out. If it is counted, then by HSE06's own states, at +1, 0 and −1, the metastable (+1/0) lies 0.16 eV below the conduction-band bottom.", "HSE06 often makes so wide a gap too narrow, by a few tenths of an eV or, in the widest, by over 2 eV, so levels may lie further from one edge or both than is given, and one just inside the true gap may be missed."]}, "run_times": {"this_property": ["Our DFT code, r²SCAN single point, 2 runs (8 atoms): 8 s (36 k-points) and 10 s (147 k-points) on 4 vCPUs (AMD EPYC).", "Our DFT code, r²SCAN single point with band energies, 3 runs (8 atoms): from 8 s (36 k-points, bands at 3 k-points) to 14 s (36 k-points, bands at 39 k-points) on 4 vCPUs (AMD EPYC), summing to 34 s.", "Our DFT code, HSE06 single point with band energies (8 atoms, 75 k-points, bands at 3 k-points): 77 s on 16 vCPUs (AMD EPYC).", "Our DFT code, r²SCAN DFPT Γ-point phonons, permittivity and Born charges with their ground state (8 atoms, 75 k-points, further k-points of its own for the field's response): 46 s on 16 vCPUs (AMD EPYC).", "pydefect, finite-size charge corrections, 16 runs: 2 to 3 s each on 4 vCPUs, summing to 34 s.", "Its runs, timed or not, include those on the perfect crystal, and the semilocal search for the defect's structures."]}}